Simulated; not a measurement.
{"formula": "Dy2NiAs2", "space_group": "P6_3/mmc", "property": "orbital make-up of the electronic states", "method": {"name": "r²SCAN, with Löwdin's projections of the states", "program": "our DFT code", "known_error": "In our tests on 61 crystals, our DFT code and VASP agreed within 0.05 eV on a centre and 1 point on a share nine times in ten, but another choice of orbitals often changes a share by 10 to 60% of itself, and typically moves a centre by 0.1 eV, or by 0.3 for an early metal's d and 0.7 for a metal's p."}, "notes": ["Our DFT code projects the states on free atoms' orbitals, made orthogonal by Löwdin's method, and our own script averages over energy, so counts and shares are approximate.", "A shell's centre is the mean energy of the middle 80% of its filled states, over all its element's atoms, and its marks are the means around their 10% and 90% points. Its count includes its share of the bonds, so a formally empty shell has one too.", "Energies are from the Fermi level, and states are counted down to −12 eV, or −17 for Dy 5d, As 4s and As 4p. A shell may have gaps between its marks, so its centre is a mean and needn't be a level. Weight in a distant band can pull a mark far out, and the centre too.", "Densities of states are of both spins, and are converged to about 5%, except beside narrow peaks and in dips. Those at the Fermi level are averaged over about 0.1 eV, so beside a steep edge they take in its tail.", "The rest of the states lies in shells that aren't named, such as most elements' outer s, or in no orbital, as between the atoms. Most metals' empty p shells aren't projected on, so their neighbours' counts and shares take in part of that weight.", "The d shell of Dy is wide enough to take in part of the neighbours' states, so its weight in the filled states and at the Fermi level can be too high.", "The remaining notes are on the crystal's structure and ground state.", "Dy is calculated as trivalent, with its 4f electrons held in the core, so their moment and levels are left out. Its PAW file is pslibrary's, regenerated with an added f projector that was set by agreement with VASP."], "structure": {"cell": {"a": 4.073, "c": 14.223}, "sites": [["Dy", "4f", "1/3", "2/3", 0.6175], ["Ni", "2b", 0, 0, 0.25], ["As", "2a", 0, 0, 0], ["As", "2c", "1/3", "2/3", 0.25]], "relaxed_in": "r²SCAN", "starting_structure": "a calculated one from the Materials Project"}, "values": {"filled_shells": {"Dy 5d": {"electrons_per_atom": 2.1, "centre_eV": null, "lower_mark_eV": null, "upper_mark_eV": -0.8}, "Ni 3d": {"electrons_per_atom": 9.0, "centre_eV": -1.67, "lower_mark_eV": -3.4, "upper_mark_eV": -0.8}, "As 4s": {"electrons_per_atom": 1.5, "centre_eV": -11.22, "lower_mark_eV": -12.1, "upper_mark_eV": -9.6}, "As 4p": {"electrons_per_atom": 3.9, "centre_eV": -3.21, "lower_mark_eV": -5.1, "upper_mark_eV": -1.2}}, "states_at_the_fermi_level_per_eV_per_atom": 0.23, "mean_states_per_eV_per_atom_in_ranges_from_the_fermi_level": {"−1.5 to 0 eV": 0.76, "−0.3 to 0 eV": 0.18, "0 to 0.3 eV": 0.29, "0 to 1.5 eV": 0.28}, "shares_at_the_fermi_level_percent": {"Dy 5d": 58, "Ni 3d": 22, "As 4p": 13, "the rest": 7}, "states_at_the_fermi_level_per_eV_per_atom_of_its_element": {"Dy 5d": 0.33, "Ni 3d": 0.25, "As 4s": 0.001, "As 4p": 0.072}}, "ground_state": {"method": "r²SCAN", "program": "our DFT code", "energy_above_hull_meV_per_atom": 27, "magnetic_order_without_4f_moments": "none"}, "notes_on_the_results": {"notes": ["Part of Dy 5d lies far down, among the s bands, which pull its lower mark down to −9.2 eV, and can pull its centre too, which comes out at −3.13 eV, so neither is given as a value.", "Within 1.5 eV of the Fermi level the density of states, per eV and atom and averaged over about 0.1 eV, is highest (1.73) at −0.75 eV. It stays above half of that from −0.97 to −0.63 eV. Within 1.5 eV of the Fermi level it is lowest (0.13) at +1.25 eV."]}, "run_times": {"this_property": ["Our DFT code, r²SCAN single point with density of states (10 atoms, 300 k-points, 1,805-point k-mesh for the density of states): 16 s on 16 vCPUs (AMD EPYC)."]}}